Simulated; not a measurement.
{"formula": "Zr2InC", "space_group": "P6_3/mmc", "property": "the elastic constants, and the bulk, shear and Young's moduli, in a hybrid", "method": {"name": "small strains in a hybrid, starting from the crystal as relaxed in r²SCANh", "program": "dft", "run_in": "r²SCANh", "as_run": ["The DFT code strained the relaxed crystal in r²SCANh. Its stresses are corrected for a coarse k-mesh by runs of r²SCAN. r²SCAN has next to no gap there, so a second coarse mesh checks that correction. With unscreened exchange a metal's shear constants may be further off."], "in_general": "The crystal is strained slightly along each independent direction, in the hybrid that relaxed it and its own magnetic order. Each cell's atoms are relaxed on a coarse k-mesh, and r²SCAN's change of stress on a fine one corrects for that, except in a magnetic or correlated insulator, or where a strain nearly closes r²SCAN's gap. The moduli are Hill's means at 0 K. The DFT code relaxes the crystal and each strained cell's atoms, and gives the stresses. Our own scripts combine them and fit the constants.", "caveats": ["Those differ slightly, which adds to the error of any difference between the runs, and can by itself fail a check."]}, "caution": "Some of these results are doubtful; see the notes after them.", "values": {"bulk_modulus_in_GPa": 130, "shear_modulus_in_GPa": 92, "Young's_modulus_in_GPa": 222}, "structure": {"cell": {"a": 3.358, "c": 15.009}, "sites": [["Zr", "4f", "1/3", "2/3", 0.5822], ["In", "2c", "1/3", "2/3", 0.25], ["C", "2a", 0, 0, 0]], "relaxed_in": "r²SCANh", "starting_structure": "a calculated one from the Materials Project"}, "notes_on_the_results": {"notes": ["The DFT code strained the relaxed crystal in r²SCANh. Its stresses are corrected for a coarse k-mesh by runs of r²SCAN. r²SCAN has next to no gap there, so a second coarse mesh checks that correction. With unscreened exchange a metal's shear constants may be further off.", "Elastic constants in GPa (atoms relaxed under strains of about 2%, x along a and y in the plane of a and b): C₁₁ = 272, C₁₂ = 68.6, C₁₃ = 62.7, C₃₃ = 240, C₄₄ = 80.9.", "A polycrystal, by Hill's mean: bulk modulus 130 GPa, shear modulus 91.5 GPa, Young's modulus 222 GPa, Poisson's ratio 0.21.", "With 162 k-points on the coarse mesh in place of 128, the bulk and shear moduli are 130 and 93.3 GPa, and single strains' stiffnesses move by up to 4%.", "Held at r²SCANh's lattice and not its own, and with its atoms relaxed, r²SCAN gives a bulk modulus of 129 GPa and a shear modulus of 89.7 GPa."], "on_the_method": {"caveats": ["With 162 k-points on the coarse mesh in place of 128, the bulk and shear moduli are 130 and 93.3 GPa, and single strains' stiffnesses move by up to 4%."]}}, "run_times": {"this_calculation": ["r²SCAN relaxation in a fixed cell for the elastic constants, 5 runs (8 atoms, 2,000 k-points): from 12 s (3 steps) to 79 s (5 steps) on 16 vCPUs (AMD EPYC), summing to 3.2 min.", "r²SCANh relaxation in a fixed cell for the elastic constants, 4 runs (8 atoms, 128 k-points): from 98 s (3 steps) to 2.9 min (4 steps) on 16 vCPUs (AMD EPYC), summing to 8.6 min.", "r²SCAN single point for the elastic constants, 8 runs (8 atoms): from 5 s (128 k-points) to 17 s (162 k-points) on 4 vCPUs, summing to 1.7 min.", "r²SCAN single point for the elastic constants, 2 runs (8 atoms, 2,000 k-points): 27 s each on 4 vCPUs (Intel Xeon).", "r²SCAN single point for the elastic constants, 2 runs (8 atoms, 2,000 k-points): 13 to 14 s each on 16 vCPUs (AMD EPYC).", "r²SCANh single point for the elastic constants, 4 runs (8 atoms, 162 k-points): 23 to 51 s each on 16 vCPUs (AMD EPYC), summing to 2.5 min.", "Together these used 4.1 vCPU-hours."]}}